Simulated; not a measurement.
{"formula": "AgCrSe2", "space_group": "R3m", "property": "electric field gradients and quadrupole couplings", "method": {"name": "r²SCAN", "program": "dft", "known_error": "In our tests on 74 crystals, none a known magnet or with a U, 83 quadrupole couplings lay typically 10% from the measured ones, but small ones can be far off, and in four salts with nearly degenerate d orbitals Fe's Mössbauer splittings were mostly 1.6 to 3 times too large."}, "notes": ["The gradients are for atoms at rest. Vzz is the tensor's principal value of largest size. A coupling is the size of eQVzz/h, for the isotope's tabulated quadrupole moment Q (Stone, IAEA, INDC(NDS)-0833, 2021). A site's number counts its element's sites in the structure's order.", "The gradients are those of the magnetic state, whose order, uneven filling of the orbitals or slight distortion can give a site a gradient or an asymmetry that the structure's symmetry forbids. Where it makes a site's atoms differ, the largest is given. An NQR line leaves out the hyperfine field of that order, which would split it.", "The remaining notes are on the crystal's structure and ground state.", "r²SCAN can choose the wrong magnetic order, or give one to a crystal that really has none."], "caution": "The crystal's structure or ground state is in some doubt; see the notes after the results.", "structure": {"cell": {"a": 3.73, "c": 21.102}, "sites": [["Ag", "3a", 0, 0, 0], ["Cr", "3a", 0, 0, 0.151], ["Se", "3a", 0, 0, 0.4169], ["Se", "3a", 0, 0, 0.8801]], "relaxed_in": "r²SCAN", "starting_structure": "a measured one from the Crystallography Open Database"}, "values": {"sites": {"Ag": {"Vzz_1e21_V_per_m2": -9.87, "asymmetry": 0.0}, "Cr": {"Vzz_1e21_V_per_m2": 1.0, "asymmetry": 0.0, "Vzz_axis": "along c", "isotope": "53Cr", "quadrupole_coupling_size_MHz": 3.64, "highest_NQR_line_MHz": 1.82}, "Se1": {"Vzz_1e21_V_per_m2": 2.24, "asymmetry": 0.0}, "Se2": {"Vzz_1e21_V_per_m2": 5.49, "asymmetry": 0.0}}}, "ground_state": {"method": "r²SCAN", "program": "dft", "energy_above_hull_meV_per_atom": 0, "magnetic_order": "antiferromagnetic"}, "notes_on_the_results": {"notes": ["By Löwdin's projections, Cr's d orbitals hold 4.73 electrons, and dxy + dx²−y² − (dxz + dyz)/2 − dz² is +0.02, with z along the axis of Vzz. These counts move charge from anions to cations, so they compare only between sites with like neighbours, and to about 0.03 electron. A positive imbalance makes Vzz more positive, but uneven p orbitals, which aren't counted, often outweigh it.", "The remaining notes are on the crystal's structure and ground state.", "Learned potentials relaxed some other structures of this formula and put them higher, and DFT didn't calculate them, so one may still be lower.", "Without a U, the gap in r²SCAN of a compound with moments on an open d shell can be several times too narrow."]}, "run_times": {"this_property": ["r²SCAN single point with electric field gradients (8 atoms, 256 k-points, spin-polarised): 29 s on 4 vCPUs (AMD EPYC).", "r²SCAN single point (8 atoms, 256 k-points, spin-polarised): 36 s on 4 vCPUs (Intel Xeon).", "Together these used 4.3 vCPU-minutes."]}}